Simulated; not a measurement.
{"formula": "Na4Ga3Ge3O12(BH4)", "space_group": "P-43n", "property": "refractive index and optical absorption", "method": {"name": "r²SCAN by independent particles, moved to HSE06's gap, without excitons, local fields, phonons or spin–orbit coupling", "program": "dft", "known_error": "In our tests on 54 crystals with direct gaps over 1.2 eV, it missed the refractive index measured below the gap by 3% on average, while Abbe numbers were about a quarter too high, and absorption near the edge was often only half the measured."}, "notes": ["The remaining notes are on the crystal's structure and ground state.", "The gap in r²SCAN is typically 20 to 30% too narrow, by our tests."], "values": {"refractive_index_at_long_wavelengths": 1.57, "electronic_permittivity": 2.47, "refractive_index_at_589_nm": 1.59, "abbe_number": 48, "onset_of_direct_absorption_at_1_per_μm_eV": 5.88, "onset_above_band_gap_eV": 0.31, "onset_of_direct_absorption_at_10_per_μm_eV": 6.12, "direct_absorption_at_589_nm_per_μm": 0, "efficiency_of_an_ideal_solar_cell_0.5_μm_thick_by_direct_absorption_percent": 0.0}, "structure": {"cell": {"a": 9.098}, "sites": [["Na", "8e", 0.1676, 0.1676, 0.1676], ["Ga", "6c", 0.25, 0.5, 0], ["Ge", "6d", 0.25, 0, 0.5], ["H", "8e", 0.4224, 0.4224, 0.4224], ["B", "2a", 0, 0, 0], ["O", "24i", 0.0836, 0.362, 0.6452]], "relaxed_in": "r²SCAN", "starting_structure": "a calculated one from the Materials Project"}, "ground_state": {"method": "r²SCAN", "program": "dft", "energy_above_hull_meV_per_atom": 78, "magnetic_order": "none"}, "notes_on_the_results": {"notes": ["Every transition is moved up by 1.20 eV, which makes the least direct gap 5.57 eV, as in HSE06. That is also its band gap.", "The transition across r²SCAN's least direct gap, at Γ, is forbidden or nearly so: its Kane energy 2|p|²/m is under 0.01 eV. The first transition at that point whose mean Kane energy is 1 eV or more lies 0.32 eV higher.", "Direct absorption that is under 1 per μm, but can still matter in a thick piece, begins at the least direct gap of 5.57 eV.", "Up to 13 eV, the mean ε₂, smoothed by 0.1 eV, has peaks of 1.4 at 7.1 eV and 3.2 at 11.2 eV.", "The onsets share the error of HSE06's gap. In our tests on crystals other than halides to which it gave 4 to 6 eV, HSE06 missed 14 measured band gaps by 0.4 eV on average, nearly always too narrow, and 28 edges of absorption by as much, either way."]}, "run_times": {"this_property": ["HSE06 single point (54 atoms, 2×2×2 k-mesh): 23 s on 16 vCPUs (AMD EPYC).", "r²SCAN single point with independent-particle optics (54 atoms, 3×3×3 k-mesh, 357 bands, k·p interpolation between the k-points): 2.4 min on 4 vCPUs (AMD EPYC).", "r²SCAN single point with independent-particle optics (54 atoms, 3×3×3 k-mesh, 1 k-point for the optics, 92 empty bands): 79 s on 4 vCPUs (AMD EPYC).", "Together these used 21 vCPU-minutes."]}}